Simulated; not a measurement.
{"material": "amorphous SiO₂/largely crystalline HfO₂ with an oxide layer of 50% P and 50% Y", "family": "dipole layers between amorphous silica and largely crystalline hafnia", "design": {"dopant": "P", "codopant": "Y", "share": 50}, "added_cations_1e14_per_cm2": {"P": 3.63, "Y": 3.63}, "method": "Learned potentials made this structure. NEP89 quenched the two films, and PET-MAD relaxed them, and then, with every mass set to 25 u, melted the middle of the stack at 5000 K, held it at 3200 K for 4.5 ps, cooled it to 1400 K in 9 ps and then to 100 K, and relaxed it. r²SCAN at 500 eV (PAW, Γ point, dipole correction) then relaxed it for up to 12 steps, towards 0.12 eV/Å. Atoms tagged 0 stayed where the potentials put them, and those tagged 2 moved as one body. A threshold shift is the vacuum step of a blank, which is the same stack with a layer of HfO₂, less this stack's. In trials with P alone, no chain of bonds joined the silica to the hafnia in 3 of 16 cells. The shift of such a cell is that of two separate faces with the oxide between them, and not of a bonded gate stack.", "check_against_measurements": "This method missed its check: for six elements, differences between mean shifts were 0.32 V off, where 0.25 was allowed and predicting no change gives 0.44. That supports a large change's direction, and not its size. The other quantities are unchecked. No measured shift was compared for P. Measured with Y alone, in other stacks: −0.14 V for 0.1 nm of its oxide, and −0.22 V for 0.7 nm (Zheng et al., IEEE Transactions on Electron Devices, 2022).", "limits": "There is no silicon channel, gate metal or fixed charge, and the layer was put at the interface by hand. The potentials have no explicit long-range electrostatics. PET-MAD's energies favour large dipoles more than r²SCAN's do, so it probably exaggerates differences between layers. The slab's free faces can set its gap.", "note": "This is one small glass. Its step scatters by about 0.8 V from glass to glass, so only the mean of many is a prediction. A state's shares are as the DFT code divides it among the atoms, and another division would give other shares.", "caution": "Some of these results are doubtful; see the notes after them.", "zero_of_the_shifts": "The blank only adds HfO₂ to HfO₂, which should shift nothing, yet its vacuum step lies 0.26 ± 0.05 V from that of the stack with no layer, for an unknown cause. So the zero of these shifts is unsure by about that much, and those from the blank were mostly more negative than the measured ones.", "threshold_shift_of_all_cells_V": {"mean": -0.352, "standard_error": 0.103, "cells": 126, "mean_from_the_stack_with_no_layer": -0.091}, "r2SCAN": {"vacuum_step_hafnia_less_silica_eV": -0.862, "slab_gap_eV": 4.178, "highest_filled_state_shares": {"Si": 0.0, "O": 0.95, "Hf": 0.04, "Y": 0.01, "P": 0.0}, "lowest_empty_state_shares": {"Si": 0.0, "O": 0.42, "Hf": 0.56, "Y": 0.02, "P": 0.0}, "threshold_shift_V": -0.531, "largest_force_left_eV_per_angstrom": 0.042, "dopants": {"P": {"effective_coordination_number": 3.91, "oxygen_bond_angstrom": 1.54, "share_of_its_oxygens_on_Si": 0.0, "share_of_its_oxygens_on_Hf": 0.53}, "Y": {"effective_coordination_number": 5.41, "oxygen_bond_angstrom": 2.289, "share_of_its_oxygens_on_Si": 0.0, "share_of_its_oxygens_on_Hf": 0.73}}, "Si_O_Si_bridges": 48, "oxygens_on_one_Si": 0, "O_O_bonds": 0}, "structure_from_the_learned_potentials": {"cell_angstrom": [10.5, 10.5, 30.0], "elements": "Si O O O O O O O O O Si Si O Si O O O O O Si O O Si Si Si O O Si O O O O O Si Si Si Si O O O Si O Si O O Si O Si O O O O O O O Si Si O O Si O Si Si O O Si O O O O O Si Hf Hf O Hf Hf O O O Hf O Hf O O O O O O O O O O O Hf Hf O O O O O O O O O O O Hf O O O Hf O Hf Hf O Hf O O Hf O Hf Hf O O Hf O O Hf O O Hf Hf O Hf O O O Hf O Hf O O Hf O O O O O Y O Y Y O O O P O P Y O O P P O O O O", "tags": "010010000000111110100001100110100011110101010110101010110010011000011110111212122212222222211122112221121221121212111212122211122111212111121221111111111111111111111111", "positions_angstrom": [[1.001, 0.464, 6.34], [0.778, 9.286, 10.1], [0.733, 9.462, 5.713], [10.414, 1.648, 5.998], [2.739, 8.955, 11.935], [9.079, 9.995, 8.677], [3.467, 5.588, 7.552], [7.79, 6.24, 5.352], [2.524, 7.428, 5.726], [0.857, 7.606, 7.664], [3.625, 1.691, 6.803], [9.263, 5.832, 5.934], [9.118, 1.835, 12.427], [4.196, 9.551, 11.693], [6.332, 1.898, 12.481], [7.562, 4.09, 12.224], [7.322, 6.653, 11.704], [1.061, 4.887, 7.901], [0.597, 0.012, 12.37], [0.24, 6.236, 8.294], [2.949, 3.075, 7.29], [9.174, 3.035, 8.031], [0.988, 7.881, 6.062], [8.153, 5.309, 11.362], [2.352, 3.729, 11.345], [4.939, 6.402, 5.403], [7.831, 2.153, 5.973], [0.083, 1.442, 11.736], [0.324, 6.401, 9.877], [4.55, 7.909, 7.484], [4.926, 1.835, 10.232], [6.599, 3.22, 8.031], [0.977, 0.293, 7.945], [2.572, 4.368, 8.164], [7.73, 2.532, 11.872], [0.052, 10.423, 9.2], [0.523, 6.192, 11.469], [7.43, 9.024, 10.536], [10.41, 6.859, 5.342], [5.381, 8.505, 12.131], [3.802, 6.824, 6.518], [7.773, 2.346, 10.257], [9.294, 2.764, 6.408], [8.075, 4.836, 9.784], [5.089, 1.95, 6.136], [6.436, 7.838, 11.072], [2.679, 3.932, 9.746], [7.906, 3.385, 9.008], [1.198, 2.637, 11.783], [3.947, 0.714, 8.037], [4.243, 0.503, 12.442], [9.305, 6.053, 7.558], [10.356, 1.213, 10.153], [6.349, 5.993, 7.513], [1.782, 5.2, 11.809], [4.786, 1.922, 11.843], [7.565, 9.588, 9.007], [6.233, 4.165, 5.577], [0.599, 7.668, 12.155], [6.339, 5.727, 5.907], [6.504, 0.295, 8.782], [4.973, 0.548, 9.247], [1.155, 9.124, 11.675], [2.498, 0.951, 5.892], [7.126, 8.416, 7.988], [6.422, 2.822, 6.444], [9.533, 4.225, 5.682], [9.656, 5.479, 11.926], [5.654, 7.188, 9.806], [3.742, 3.168, 12.076], [4.446, 9.784, 10.108], [5.906, 7.376, 8.219], [1.757, 2.805, 20.542], [5.37, 7.975, 20.525], [5.261, 6.667, 18.972], [8.816, 6.99, 24.23], [3.444, 0.105, 19.266], [1.812, 8.244, 22.645], [1.776, 9.378, 19.428], [1.816, 0.269, 22.84], [3.565, 9.656, 23.129], [5.315, 8.244, 22.647], [3.718, 5.359, 19.353], [0.068, 5.84, 24.653], [3.565, 3.033, 24.6], [8.815, 5.517, 22.843], [0.065, 8.28, 24.602], [5.313, 2.993, 22.644], [7.061, 3.032, 24.599], [7.064, 8.282, 24.605], [3.566, 0.593, 24.654], [5.272, 9.206, 18.666], [3.339, 1.515, 20.778], [0.13, 7.06, 16.811], [3.565, 4.405, 23.129], [0.065, 9.654, 23.131], [2.872, 10.336, 17.252], [4.078, 5.14, 17.279], [0.066, 3.031, 24.598], [7.064, 0.592, 24.658], [1.816, 2.994, 22.644], [7.018, 9.386, 20.9], [7.117, 6.753, 20.68], [3.566, 5.842, 24.656], [3.6, 6.793, 20.864], [8.814, 8.244, 22.647], [5.317, 0.268, 22.839], [9.162, 8.392, 17.085], [7.064, 2.017, 20.727], [5.314, 5.519, 22.84], [3.105, 3.231, 15.978], [7.065, 9.655, 23.133], [3.509, 4.082, 21.022], [1.817, 6.989, 24.227], [5.12, 2.614, 20.55], [2.191, 3.917, 18.838], [7.022, 5.625, 18.782], [8.814, 0.268, 22.844], [0.047, 6.857, 20.5], [5.316, 1.74, 24.227], [8.602, 9.745, 15.74], [8.815, 1.74, 24.229], [5.314, 6.99, 24.229], [7.063, 5.843, 24.653], [0.151, 4.093, 20.922], [1.563, 2.719, 17.173], [9.006, 1.424, 18.951], [0.066, 0.592, 24.654], [1.816, 1.741, 24.227], [2.135, 6.629, 18.723], [8.878, 9.321, 18.917], [0.047, 0.09, 19.429], [7.064, 4.405, 23.129], [10.353, 9.371, 21.052], [0.066, 4.405, 23.128], [5.093, 1.287, 19.04], [1.619, 1.44, 18.825], [3.83, 9.391, 20.914], [8.798, 7.933, 20.497], [1.818, 5.519, 22.837], [8.984, 2.754, 20.495], [3.561, 8.283, 24.599], [8.814, 2.994, 22.645], [1.822, 7.78, 20.549], [1.2, 1.105, 15.902], [3.256, 5.565, 15.033], [8.701, 6.83, 18.595], [1.739, 9.08, 15.438], [7.178, 4.726, 16.904], [2.374, 7.165, 16.437], [0.333, 9.835, 17.368], [7.282, 0.766, 15.278], [7.065, 0.383, 19.139], [0.103, 3.88, 17.124], [4.433, 8.001, 16.571], [6.525, 2.236, 16.88], [1.562, 10.208, 16.435], [8.447, 4.36, 19.482], [5.609, 8.741, 17.134], [10.498, 5.483, 18.618], [6.928, 7.941, 17.181], [5.887, 10.092, 16.454], [6.752, 3.524, 16.073], [3.93, 4.522, 15.898], [7.609, 3.061, 14.908], [5.575, 4.213, 19.484], [0.149, 1.534, 20.891], [5.35, 4.039, 15.367]]}, "structure_after_r2SCAN": {"cell_angstrom": [10.5, 10.5, 30.0], "elements": "Si O O O O O O O O O Si Si O Si O O O O O Si O O Si Si Si O O Si O O O O O Si Si Si Si O O O Si O Si O O Si O Si O O O O O O O Si Si O O Si O Si Si O O Si O O O O O Si Hf Hf O Hf Hf O O O Hf O Hf O O O O O O O O O O O Hf Hf O O O O O O O O O O O Hf O O O Hf O Hf Hf O Hf O O Hf O Hf Hf O O Hf O O Hf O O Hf Hf O Hf O O O Hf O Hf O O Hf O O O O O Y O Y Y O O O P O P Y O O P P O O O O", "tags": "010010000000111110100001100110100011110101010110101010110010011000011110111212122212222222211122112221121221121212111212122211122111212111121221111111111111111111111111", "positions_angstrom": [[1.001, 0.464, 6.34], [0.763, 9.275, 10.101], [0.733, 9.462, 5.713], [10.414, 1.648, 5.998], [2.721, 8.926, 11.89], [9.079, 9.995, 8.677], [3.467, 5.588, 7.552], [7.79, 6.24, 5.352], [2.524, 7.428, 5.726], [0.857, 7.606, 7.664], [3.625, 1.691, 6.803], [9.263, 5.832, 5.934], [9.102, 1.819, 12.397], [4.176, 9.535, 11.681], [6.336, 1.849, 12.453], [7.456, 4.112, 12.125], [7.347, 6.682, 11.686], [1.061, 4.887, 7.901], [0.57, 0.0, 12.356], [0.24, 6.236, 8.294], [2.949, 3.075, 7.29], [9.174, 3.035, 8.031], [0.988, 7.881, 6.062], [8.134, 5.321, 11.322], [2.346, 3.729, 11.341], [4.939, 6.402, 5.403], [7.831, 2.153, 5.973], [0.085, 1.436, 11.726], [0.296, 6.406, 9.874], [4.55, 7.909, 7.484], [4.921, 1.832, 10.224], [6.599, 3.22, 8.031], [0.977, 0.293, 7.945], [2.572, 4.368, 8.164], [7.718, 2.554, 11.861], [0.052, 10.417, 9.203], [0.496, 6.176, 11.464], [7.418, 9.039, 10.537], [10.41, 6.859, 5.342], [5.367, 8.502, 12.123], [3.802, 6.824, 6.518], [7.784, 2.345, 10.248], [9.294, 2.764, 6.408], [8.078, 4.85, 9.745], [5.089, 1.95, 6.136], [6.43, 7.847, 11.07], [2.682, 3.933, 9.742], [7.906, 3.385, 9.008], [1.194, 2.633, 11.771], [3.947, 0.714, 8.037], [4.216, 0.495, 12.412], [9.305, 6.053, 7.558], [10.37, 1.216, 10.141], [6.349, 5.993, 7.513], [1.762, 5.195, 11.792], [4.771, 1.911, 11.833], [7.565, 9.588, 9.007], [6.233, 4.165, 5.577], [0.559, 7.651, 12.153], [6.339, 5.727, 5.907], [6.504, 0.295, 8.782], [4.973, 0.541, 9.247], [1.131, 9.106, 11.682], [2.498, 0.951, 5.892], [7.126, 8.416, 7.988], [6.422, 2.822, 6.444], [9.533, 4.225, 5.682], [9.636, 5.432, 11.904], [5.658, 7.186, 9.802], [3.74, 3.166, 12.057], [4.444, 9.776, 10.098], [5.906, 7.376, 8.219], [1.923, 2.78, 19.927], [5.529, 7.948, 19.926], [5.426, 6.649, 18.365], [8.973, 6.965, 23.614], [3.594, 0.084, 18.665], [1.97, 8.219, 22.03], [1.926, 9.362, 18.824], [1.973, 0.244, 22.224], [3.722, 9.631, 22.514], [5.472, 8.219, 22.032], [3.887, 5.339, 18.748], [0.226, 5.815, 24.038], [3.722, 3.008, 23.985], [8.973, 5.492, 22.228], [0.222, 8.255, 23.986], [5.471, 2.968, 22.028], [7.218, 3.007, 23.984], [7.222, 8.257, 23.989], [3.724, 0.568, 24.038], [5.42, 9.168, 18.08], [3.494, 1.482, 20.182], [0.326, 7.04, 16.215], [3.723, 4.38, 22.513], [0.222, 9.63, 22.516], [3.042, 10.288, 16.643], [4.202, 5.2, 16.639], [0.223, 3.006, 23.983], [7.222, 0.568, 24.043], [1.973, 2.97, 22.028], [7.179, 9.364, 20.279], [7.284, 6.732, 20.085], [3.723, 5.817, 24.041], [3.77, 6.753, 20.27], [8.972, 8.219, 22.032], [5.474, 0.244, 22.224], [9.343, 8.362, 16.468], [7.219, 1.993, 20.104], [5.471, 5.494, 22.225], [3.268, 3.278, 15.338], [7.222, 9.63, 22.518], [3.668, 4.056, 20.409], [1.974, 6.964, 23.612], [5.278, 2.585, 19.936], [2.396, 3.887, 18.21], [7.2, 5.617, 18.229], [8.972, 0.243, 22.229], [0.222, 6.852, 19.9], [5.473, 1.715, 23.612], [8.782, 9.717, 15.135], [8.972, 1.715, 23.613], [5.472, 6.965, 23.614], [7.221, 5.818, 24.038], [0.324, 4.069, 20.29], [1.756, 2.711, 16.563], [9.155, 1.405, 18.326], [0.223, 0.567, 24.039], [1.974, 1.716, 23.612], [2.312, 6.624, 18.126], [9.049, 9.305, 18.289], [0.202, 0.075, 18.802], [7.221, 4.381, 22.513], [10.492, 9.368, 20.433], [0.224, 4.38, 22.513], [5.241, 1.258, 18.436], [1.789, 1.421, 18.203], [3.966, 9.348, 20.302], [8.972, 7.925, 19.884], [1.975, 5.494, 22.222], [9.142, 2.717, 19.883], [3.718, 8.258, 23.984], [8.972, 2.969, 22.03], [2.004, 7.765, 19.942], [1.401, 1.092, 15.283], [3.479, 5.601, 14.366], [8.883, 6.809, 18.0], [1.911, 9.07, 14.813], [7.33, 4.763, 16.339], [2.576, 7.167, 15.851], [0.508, 9.82, 16.742], [7.498, 0.787, 14.75], [7.216, 0.355, 18.508], [0.278, 3.835, 16.546], [4.643, 8.047, 15.92], [6.631, 2.273, 16.339], [1.738, 10.192, 15.817], [8.614, 4.34, 18.9], [5.804, 8.747, 16.554], [10.672, 5.464, 18.026], [7.11, 7.936, 16.602], [6.124, 10.135, 15.968], [6.914, 3.544, 15.54], [4.106, 4.558, 15.262], [7.859, 3.07, 14.452], [5.731, 4.191, 18.873], [0.314, 1.512, 20.265], [5.543, 4.057, 14.779]]}, "notes_on_the_results": {"known_limit": "The melt's height was fixed by an assumed volume for each oxide, mostly near its crystal's, so the added thickness largely repeats that input, and says little about which volumes suit a glass. Also, the blank's own HfO₂ opens about two Si–O–Si bridges a cell, and leaves about four more oxygens on one Si, so a gain in bridges against the blank needn't mean that a layer makes any. "}, "run_times": ["melt and quench of 2 cells with the learned potential PET-MAD, 64 runs (168 atoms): 2,067 to 4,628 s each on 4 vCPUs (AMD EPYC, Intel Xeon).", "r²SCAN relaxation, 128 runs (168 atoms): 126 to 1,154 s each on 16 vCPUs (AMD EPYC, Intel Xeon).", "HSE06 single point, 4 runs (168 atoms): 426 to 1,003 s each on 16 vCPUs (AMD EPYC, Intel Xeon)."]}